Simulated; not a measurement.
{"formula": "Y2Zn3Sn3", "space_group": "Pmmm", "property": "Bader charges", "method": {"name": "r²SCAN, with Bader's analysis of the density", "program": "our DFT code", "known_error": "In our tests on over 100 crystals, our DFT code's and VASP's mean charges of an element differed by 0.01 e in the median, and by about 0.3 e at most, in perchlorates, where our DFT code's match a calculation with all the electrons."}, "notes": ["Sites are numbered by element in the order of the structure's list, and are given only where an element's atoms differ by 0.05 e or more.", "A Bader charge is not an oxidation state: in a salt it's usually smaller, and in an alloy it also counts how the atoms share the space.", "Our own script averages the atoms' charges, and gives any maximum of the density on a bond between two like atoms of a non-metal or metalloid to those atoms.", "Electrons between the atoms, as in an electride, count as an atom's unless the density has a maximum there.", "The values leave out spin–orbit coupling.", "The remaining notes are on the crystal's structure and ground state.", "r²SCAN puts grey tin, the reference for Sn, about 0.1 eV per atom too far below white tin, the metal (against the real difference in Mehl et al., arXiv:2010.07168). So a metal's formation energy can be about 0.1 eV too high for each Sn atom, as our fit to measured intermetallics also finds, with a wide scatter. That changes its energy above the hull only where elemental Sn is a competing phase."], "structure": {"cell": {"a": 4.431, "b": 4.461, "c": 8.826}, "sites": [["Y", "2q", 0, 0, 0.248], ["Zn", "1e", 0, 0.5, 0], ["Zn", "2t", 0.5, 0.5, 0.2233], ["Sn", "1b", 0.5, 0, 0], ["Sn", "1d", 0.5, 0, 0.5], ["Sn", "1g", 0, 0.5, 0.5]], "relaxed_in": "r²SCAN", "starting_structure": "a guess, made by putting other elements into a known structure and scaling its cell"}, "values": {"mean_charges_e": {"Y": 1.5, "Zn": -0.33, "Sn": -0.67}, "charges_of_unlike_sites_e": {"Zn1": -0.37, "Zn2": -0.31, "Sn1": -0.74, "Sn2": -0.65, "Sn3": -0.64}, "mean_basin_volumes_Å3": {"Y": 16.2, "Zn": 19.7, "Sn": 27.7}}, "ground_state": {"method": "r²SCAN", "program": "our DFT code", "energy_above_hull_meV_per_atom": 119, "magnetic_order": "none"}, "run_times": {"this_property": ["Our DFT code, r²SCAN single point with Bader charges (8 atoms, 540 k-points): 29 s on 4 vCPUs (AMD EPYC)."]}}